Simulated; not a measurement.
{"formula": "NiSnSe4", "space_group": "Imma", "property": "orbital make-up of the electronic states", "method": {"name": "r²SCAN, with Löwdin's projections of the states", "program": "our DFT code", "known_error": "In our tests on 61 crystals, our DFT code and VASP agreed within 0.05 eV on a centre and 1 point on a share nine times in ten, but another choice of orbitals often changes a share by 10 to 60% of itself, and typically moves a centre by 0.1 eV, or by 0.3 for an early metal's d and 0.7 for a metal's p."}, "notes": ["Our DFT code projects the states on free atoms' orbitals, made orthogonal by Löwdin's method, and our own script averages over energy, so counts and shares are approximate.", "A shell's centre is the mean energy of the middle 80% of its filled states, over all its element's atoms, and its marks are the means around their 10% and 90% points. Its count includes its share of the bonds, so a formally empty shell has one too.", "Energies are from the Fermi level, and states are counted down to −12 eV, or −17 for Sn 5s, Sn 5p and Se 4p. A shell may have gaps between its marks, so its centre is a mean and needn't be a level. Weight in a distant band can pull a mark far out, and the centre too.", "Densities of states are of both spins, and are converged to about 5%, except beside narrow peaks and in dips. Those at the Fermi level are averaged over about 0.1 eV, so beside a steep edge they take in its tail.", "The rest of the states lies in shells that aren't named, such as most elements' outer s, or in no orbital, as between the atoms. Most metals' empty p shells aren't projected on, so their neighbours' counts and shares take in part of that weight.", "These states are calculated without spin–orbit coupling, which would split Se 4p and Sn 5p."], "structure": {"cell": {"a": 7.257, "b": 7.698, "c": 10.305}, "sites": [["Ni", "4c", 0.25, 0.25, 0.25], ["Sn", "4a", 0, 0, 0], ["Se", "8h", 0, 0.0414, 0.2582], ["Se", "8i", 0.2404, 0.25, 0.4874]], "relaxed_in": "r²SCAN", "starting_structure": "a calculated one from the Alexandria database"}, "values": {"filled_shells": {"Ni 3d": {"electrons_per_atom": 8.6, "centre_eV": -2.78, "lower_mark_eV": -4.1, "upper_mark_eV": -1.7}, "Sn 5s": {"electrons_per_atom": 1.3, "centre_eV": -7.87, "lower_mark_eV": -13.8, "upper_mark_eV": -4.7}, "Sn 5p": {"electrons_per_atom": 2.1, "centre_eV": null, "lower_mark_eV": null, "upper_mark_eV": -1.6}, "Se 4p": {"electrons_per_atom": 4.4, "centre_eV": -2.78, "lower_mark_eV": -5.4, "upper_mark_eV": -0.6}}, "states_at_the_fermi_level_per_eV_per_atom": 0.2, "mean_states_per_eV_per_atom_in_ranges_from_the_fermi_level": {"−1.5 to 0 eV": 0.63, "−0.3 to 0 eV": 0.45, "0 to 0.3 eV": 0.18, "0 to 1.5 eV": 0.48}, "shares_at_the_fermi_level_percent": {"Se 4p": 84, "Ni 3d": 12, "Sn 5p": 1, "the rest": 3}, "states_at_the_fermi_level_per_eV_per_atom_of_its_element": {"Ni 3d": 0.15, "Sn 5s": 0.002, "Sn 5p": 0.014, "Se 4p": 0.25}}, "ground_state": {"method": "r²SCAN", "program": "our DFT code", "energy_above_hull_meV_per_atom": 77, "magnetic_order": "none"}, "notes_on_the_results": {"notes": ["Part of Sn 5p lies far down, among the s bands, which pull its lower mark down to −13.4 eV, and can pull its centre too, which comes out at −5.67 eV, so neither is given as a value.", "Within 1.5 eV of the Fermi level the density of states, per eV and atom and averaged over about 0.1 eV, is highest (1.02) at +0.95 eV. It stays above half of that from +0.53 to +1.23 eV. Within 1.5 eV of the Fermi level it is lowest (0.15) at the upper end of that range."]}, "run_times": {"this_property": ["Our DFT code, r²SCAN single point with density of states (12 atoms, 6×6×6 k-mesh, 11×11×11 k-mesh for the density of states): 72 s on 16 vCPUs (Intel Xeon)."]}}